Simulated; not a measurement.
{"formula": "Li3BaP2", "space_group": "C2/m", "property": "band gap", "method": {"name": "HSE06, without phonons or spin–orbit coupling, but for the values that name the coupling", "program": "dft", "known_error": "In our tests on 150 semiconductors to which it gave 1 to 4 eV, HSE06 missed the measured gap by 0.3 eV on average, and was up to about 1 eV too narrow in ionic ones."}, "notes": ["HSE06's band edges were sought on its k-mesh, at points where the ground state's bands lie at or near their edges, and where its own levels pointed to a narrower gap. So a place that symmetry doesn't fix is usually taken from those bands, and is only rough.", "Coordinates of k are in the reciprocal axes of the conventional cell."], "values": {"band_gap_eV": 1.03, "gap_type": "indirect", "valence_top_at": "near k = (0.62, 0, −0.46)", "conduction_bottom_at": "zone-boundary point k = (0.5, 0.5, −0.5)", "least_direct_gap_eV": 1.19, "least_direct_gap_at": "near k = (0.69, 0, −0.54)", "band_gap_with_spin_orbit_eV": 1.03}, "structure": {"cell": {"a": 15.398, "b": 4.352, "c": 7.717, "beta": 113.84}, "sites": [["Li", "4i", 0.0246, 0, 0.3444], ["Li", "4i", 0.3195, 0, 0.552], ["Li", "4i", 0.3986, 0, 0.3082], ["Ba", "4i", 0.1533, 0, 0.0865], ["P", "4i", 0.1717, 0, 0.6515], ["P", "4i", 0.4843, 0, 0.8443]], "relaxed_in": "r²SCAN", "starting_structure": "a calculated one from the Alexandria database"}, "ground_state": {"method": "r²SCAN", "program": "dft", "energy_above_hull_meV_per_atom": 5, "band_gap_eV": 0.73, "magnetic_order": "none"}, "notes_on_the_results": {"notes": ["Spin–orbit coupling doesn't change the gap in r²SCAN on this structure, and so is taken not to change HSE06's."]}, "run_times": {"this_property": ["HSE06 single point with band energies (12 atoms, 72 k-points, bands at 5 k-points): 24 s on 16 vCPUs (Intel Xeon).", "r²SCAN+SOC single point with band energies (12 atoms, 72 k-points, with a search for the band edges over many further k-points): 12 s on 16 vCPUs (Intel Xeon).", "Together these used 9.6 vCPU-minutes.", "Of these, the runs added for a study of the band edges with spin–orbit coupling (methods run: r²SCAN+SOC) used 3.2 vCPU-minutes.", "A calculation may also rest on runs that weren't added for it."]}}